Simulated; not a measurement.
{"formula": "YOCl", "space_group": "R-3m", "property": "band gap under pressure", "method": {"name": "r²SCAN+rVV10, from cells of slightly less and more volume with the shape and atoms relaxed, at 0 K", "program": "dft", "known_error": "In our tests of r²SCAN on nine mostly stiff crystals without moments, the gap's dE/d ln V was on average 1.0 eV from the measured one and its dE/dP 7 meV per GPa, though a soft crystal's error per GPa can be many times that."}, "notes": ["Its molecules, chains or layers are only weakly bound to one another, so the modulus, and any slope per GPa, is rough.", "The remaining notes are on the crystal's structure and ground state.", "The gap in r²SCAN+rVV10 is typically 20 to 30% too narrow, by our tests."], "caution": "Some of these results are doubtful; see the notes after them.", "values": {"gap_slope_with_pressure_meV_per_GPa": -29.1, "gap_slope_with_log_volume_eV": 0.98, "least_direct_gap_slope_with_log_volume_eV": -0.68, "hydrostatic_bulk_modulus_GPa": 33.8}, "structure": {"cell": {"a": 3.782, "c": 27.903}, "sites": [["Y", "6c", 0, 0, 0.2178], ["O", "6c", 0, 0, 0.1364], ["Cl", "6c", 0, 0, 0.387]], "relaxed_in": "r²SCAN+rVV10", "starting_structure": "a calculated one from the Materials Project"}, "ground_state": {"method": "r²SCAN+rVV10", "program": "dft", "energy_above_hull_meV_per_atom": 0, "band_gap_eV": 4.74, "magnetic_order": "none"}, "notes_on_the_results": {"notes": ["With 2% less and more volume (steps of 0.02 in ln V), and the shape and atoms relaxed, the pressure changes by +0.79 and −0.56 GPa, which is a bulk modulus of 33.8 GPa. Each 1% of volume changes a by 0.12% and c by 0.76%.", "The r²SCAN+rVV10 gap changes by −19 meV when squeezed and by +20 meV when stretched, so dE/d ln V is 0.98 eV and dE/dP is −29.1 meV per GPa.", "The least direct gap changes by +13 meV when squeezed and by −14 meV when stretched, so its dE/d ln V is −0.68 eV and its dE/dP is 20.2 meV per GPa.", "A slope of under 1 eV in the volume is within the method's error, so even its sign is unsure."]}, "run_times": {"this_property": ["r²SCAN+rVV10 relaxation in a fixed cell, 7 runs (6 atoms, 432 k-points): from 5 s (1 step) to 9 s (5 steps) on 16 vCPUs (AMD EPYC), summing to 46 s.", "r²SCAN+rVV10 single point with band energies, 3 runs (6 atoms, 100 k-points): from 7 s (bands at 41 k-points) to 8 s (bands at 30 k-points) on 4 vCPUs (AMD EPYC), summing to 23 s.", "Together these used 14 vCPU-minutes."]}}